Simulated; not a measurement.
{"formula": "Ag4Zn4Ga", "space_group": "I4/mmm", "property": "relaxed structure and formation energy", "method": {"name": "r²SCAN", "program": "dft", "known_error": "On alloys and other crystals with few anions or none in our tests, it missed measured formation enthalpies by 0.05 eV per atom and volumes by 1.5% on average. Its competing phases and elements may have used any of our builds. Put on one zero, their energies agreed within 0.13 meV per atom in nine of ten, but about one magnetic run in fifty ended in another state."}, "notes": ["A learned potential took the relaxation's first steps, and DFT finished it. No distortion of lower symmetry was looked for, except any that an order of spins or orbitals brings, so the crystal may be unstable against one.", "The hull is built from a list of measured and predicted phases of these elements, in the same method. Most of those were relaxed by a learned potential and then loosely by DFT, which in a few left the potential's cell as it was.", "In our tests the cohesive energies of 22 transition metals missed by 0.4 eV per atom on average, and a compound carries its elements' errors in proportion.", "The states at the Fermi level are averaged over about 0.1 eV.", "The formation energy is relative to fcc Ag, hcp Zn and α-Ga.", "Our list of phases has no other structure of this formula, so none was compared."], "structure": {"cell": {"a": 8.648, "c": 3.778}, "sites": [["Ag", "8h", 0.3342, 0.3342, 0], ["Zn", "8i", 0.3411, 0, 0], ["Ga", "2a", 0, 0, 0]], "relaxed_in": "r²SCAN", "before_relaxation": {"source": "a calculated one from the Alexandria database", "space_group": "I4/mmm", "cell": {"a": 8.614, "c": 3.984}, "sites": [["Ag", "8h", 0.3328, 0.3328, 0], ["Zn", "8i", 0.3407, 0, 0], ["Ga", "2a", 0, 0, 0]]}}, "values": {"formation_energy_eV_per_atom": 0.009, "energy_above_hull_meV_per_atom": 54, "cohesive_energy_eV_per_atom": 2.24, "band_gap_eV": 0.0, "states_at_fermi_level_per_eV_per_atom": 0.23, "unenhanced_sommerfeld_coefficient_mJ_per_K2_per_mol_of_atoms": 0.55, "density_g_per_cm3": 8.97, "volume_Å3_per_atom": 15.7, "magnetic_order": "none", "dimensions_of_bonding": 3, "is_polar": false, "nearest_neighbours_Å": {"Zn–Zn": 2.71, "Ag–Ga": 2.77}, "neighbours": {"Ag": "2 Ga at 2.77 Å, 4 Ag (2 at 2.79 and 2 at 2.87 Å) and 6 Zn (4 at 2.81 and 2 at 2.89 Å) [cuboctahedron]", "Zn": "5 Zn (4 at 2.71 and 1 at 2.75 Å), 6 Ag (4 at 2.81 and 2 at 2.89 Å) and 1 Ga at 2.95 Å [cuboctahedron]", "Ga": "8 Ag at 2.77 Å and 4 Zn at 2.95 Å [cuboctahedron]"}, "shortest_distances_of_other_pairs_Å": {"Ga–Ga": 3.78}, "lowest_mixture_of_other_formulas": [{"formula": "Ag6Zn7", "space_group": "R-3m", "share_of_atoms": 0.788, "formation_energy_eV_per_atom": -0.052, "structure_is_from": "Alexandria"}, {"formula": "Ag4ZnGa", "space_group": "Pnma", "share_of_atoms": 0.121, "formation_energy_eV_per_atom": -0.036, "structure_is_from": "Alexandria"}, {"formula": "Ga", "share_of_atoms": 0.091}], "energy_above_that_mixture_meV_per_atom": 54}, "notes_on_the_results": {"notes": ["No lower state came from starting with parallel spins."]}, "run_times": {"relaxation_and_ground_state": ["The learned potential PET-MAD, first guess at the structure, which DFT may not use (9 atoms): 16 s on 4 vCPUs (AMD EPYC).", "r²SCAN single point, 5 runs (9 atoms): from 10 s (81 k-points, spin-polarised) to 16 s (320 k-points, spin-polarised, light settings) on 4 vCPUs (AMD EPYC), summing to 63 s.", "r²SCAN relaxation, 2 runs (9 atoms, 320 k-points): 10 s (2 steps) and 32 s (11 steps) on 4 vCPUs (AMD EPYC).", "r²SCAN relaxation (9 atoms, 648 k-points, 6 steps): 14 s on 16 vCPUs (AMD EPYC).", "r²SCAN single point with band energies (9 atoms, 375 k-points, bands at 150 k-points): 8 s on 16 vCPUs (AMD EPYC).", "Together these used 14 vCPU-minutes."]}}